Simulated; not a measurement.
{"formula": "CsLiUF8", "space_group": "I-4", "property": "refractive index and optical absorption", "method": {"name": "r²SCAN with spin–orbit coupling, by independent particles, with the shift that would give HSE06's gap without the coupling, and without excitons, local fields or phonons", "program": "dft", "known_error": "In our tests it missed 15 measured gaps of compounds of Tl, Pb or Bi by 0.4 eV on average, mostly too low, and eight refractive indices were 4% too high."}, "notes": ["Each transition is smeared by 0.1 eV, which limits how well an onset is placed.", "The remaining notes are on the crystal's structure and ground state.", "In our tests against measurement, r²SCAN bound uranium's fluorides and chlorides too strongly, by 0.06 to 0.24 eV per atom, and most at its highest valences.", "Where empty 5f levels set the gap, that in r²SCAN can be far narrower than a hybrid functional's, and we haven't tested it against measurement.", "With spin–orbit coupling a gap in r²SCAN is usually too narrow, so it needn't be nearer the real one than the gap without."], "caution": "Some of these results are doubtful; see the notes after them.", "structure": {"cell": {"a": 5.205, "c": 14.427}, "sites": [["Cs", "2a", 0, 0, 0], ["Li", "2c", 0, 0.5, 0.25], ["U", "2d", 0, 0.5, 0.75], ["F", "8g", 0.1515, 0.2834, 0.6398], ["F", "8g", 0.1898, 0.7753, 0.1941]], "relaxed_in": "r²SCAN", "starting_structure": "a calculated one, made by putting other elements into a structure from the Materials Project or the Crystallography Open Database and relaxing it with the learned potential PET-OMat"}, "values": {"refractive_index_at_long_wavelengths": 1.58, "electronic_permittivity": 2.51, "refractive_index_at_589_nm": 1.62, "refractive_index_at_589_nm_by_polarisation": {"across c": 1.6, "along c": 1.65}, "birefringence_at_long_wavelengths": 0.037, "birefringence_at_589_nm": 0.04, "abbe_number": 23, "onset_of_direct_absorption_at_1_per_μm_eV": 4.12, "onset_above_band_gap_eV": 0.01, "onset_of_direct_absorption_at_10_per_μm_eV": 4.54, "direct_absorption_at_589_nm_per_μm": 0, "efficiency_of_an_ideal_solar_cell_0.5_μm_thick_by_direct_absorption_percent": 0.0}, "ground_state": {"method": "r²SCAN", "program": "dft", "energy_above_hull_meV_per_atom": 42, "magnetic_order": "none"}, "notes_on_the_results": {"notes": ["Every transition is moved up by 1.37 eV, which without the coupling would make the least direct gap 4.55 eV, as in HSE06. The coupling narrows r²SCAN's least direct gap by 0.44 eV, to 2.75 eV, which the shift makes 4.12 eV. It narrows r²SCAN's band gap by 0.40 eV, and the same change turns the 4.51 eV in HSE06 into 4.11 eV.", "Some polarisation reaches 1 per μm at 4.12 eV, and at 4.24 eV all of them do, a spread of 0.12 eV. By axis, it is first reached at 4.12 eV across c and 4.24 eV along c.", "Up to 11 eV, the mean ε₂, smoothed by 0.1 eV, has 6 peaks, of which the lowest in energy and the most prominent are 1.8 at 5.2 eV, 1.8 at 6.0 eV, 1.8 at 6.6 eV and 2.0 at 7.5 eV.", "Without the coupling, by the same functional and shift, absorption would reach 1 per μm at 4.56 eV, which is 0.05 eV above its band gap of 4.51 eV; the spread between polarisations would be 0.08 eV; the index at 589 nm would be 1.63; the Abbe number would be 23.1; a film's efficiency would be 0.0%.", "With an empty 5f shell, the real absorption can begin far under HSE06's gap. UO₃'s begins about 1 eV under it (Wei et al., Chem. Sci. 16, 6744, 2025), and uranyl salts absorb from 2.5 eV (Skrodzki et al., Sci. Rep. 8, 11629, 2018), though our HSE06 gives UO₂F₂ a gap of 5.0 eV. r²SCAN misplaces the f levels of uranium, so the transitions from or to them are unreliable."]}, "run_times": {"this_property": ["r²SCAN single point (11 atoms, 75 k-points): 5 s on 4 vCPUs (Intel Xeon 6975P-C).", "HSE06 single point with band energies (11 atoms, 32 k-points, bands at 2 k-points): 22 s on 16 vCPUs (AMD EPYC).", "r²SCAN+SOC single point with band energies (11 atoms, 75 k-points, with a search for the band edges over many further k-points): 8 s on 16 vCPUs (AMD EPYC).", "r²SCAN+SOC single point with independent-particle optics (11 atoms, 75 k-points, 4,800-point k-mesh for the optics, 104 empty bands): 2.0 h on 16 vCPUs (AMD EPYC).", "r²SCAN single point with independent-particle optics (11 atoms, 75 k-points, 4,800-point k-mesh for the optics, 93 bands): 3.0 min on 16 vCPUs (Intel Xeon).", "r²SCAN single point with independent-particle optics (11 atoms, 100 k-points, 50-point k-mesh for the optics, 93 bands, k·p interpolation between the k-points): 62 s on 4 vCPUs (Intel Xeon).", "Together these used 32 vCPU-hours."]}}